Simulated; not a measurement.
{"formula": "Ti3S", "space_group": "P4_2/n", "property": "magnetic ground state among collinear orders", "method": {"name": "r²SCAN", "program": "dft", "known_error": "On metals with no moment on V to Ni or in an f shell in our tests, it told rightly whether a magnet has a net moment or is an antiferromagnet in 4 of 7, gave moments to 7 of 18 that have no magnetic order, and made weak magnets' moments several times too large. Its competing phases and elements may have used any of our builds. Put on one zero, their energies agreed within 0.13 meV per atom in nine of ten, but about one magnetic run in fifty ended in another state."}, "notes": ["The moments are spins alone, and a site's is that within a sphere whose radius is about 0.4 of its atom's shortest bond.", "A label such as Ti2 counts that element's sites, in the structure's order."], "caution": "Some of these results are doubtful; see the notes after them.", "values": {"magnetic_order": "antiferromagnetic", "kind_of_order_is_decided_in_this_method": false, "net_moment_μB_per_formula_unit": 0.0, "site_moments_μB": {"Ti2": [0.04, -0.04], "Ti3": [0.22, -0.22]}, "list_of_orders": [{"order": "the ground state's order (spins opposed in all of the other Ti3–Ti3 pairs at 3.12 Å and none of the Ti3–Ti3 pairs at 4.74 Å)", "energy_meV_per_magnetic_atom": -1.2}, {"order": "no moments", "energy_meV_per_magnetic_atom": 0}]}, "structure": {"origin_choice": 2, "cell": {"a": 9.79, "c": 4.963}, "sites": [["Ti", "8g", 0.0347, 0.5692, 0.2321], ["Ti", "8g", 0.1102, 0.2222, 0.0316], ["Ti", "8g", 0.1442, 0.6641, 0.705], ["S", "8g", 0.0431, 0.2108, 0.5383]], "relaxed_in": "r²SCAN", "starting_structure": "a guess, made by putting other elements into another crystal's structure, and relaxing or resizing it with learned potentials"}, "ground_state": {"method": "r²SCAN", "program": "dft", "energy_above_hull_meV_per_atom": 5}, "notes_on_the_results": {"notes": ["By their coarse meshes of k-points, the list's energies can be several meV off.", "The crystal lies 5 meV per atom above another structure of this formula, one from Alexandria in space group Cmcm.", "The magnetic order is undecided, since the lowest states are too close to rank with confidence. The values are for one of them. Spins are parallel out to 2.67 Å, and opposed in all of the Ti3–Ti3 pairs at 3.12 Å. Only some starts reach its moments, and DFT often gives such a metal moments that the real one lacks, so this one's may not be real.", "This is the lowest state found from nine collinear starts. The list's distances and energies, per magnetic atom, are from rougher runs with fewer k-points, on the structure relaxed from parallel spins. With the full k-points, and relaxed only where that promised a gain, this state lies 0.9 meV per magnetic atom below the state without moments. Relaxing this order promised next to no gain, so its structure is the one to which the parallel start relaxed. The atoms that count as magnetic here are 1/3 of the Ti."]}}